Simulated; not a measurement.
{"formula": "K2NaIn3Cl6", "space_group": "C2/m", "property": "spin–orbit splittings at the band edges", "method": {"name": "r²SCAN with spin–orbit coupling", "program": "dft", "known_error": "In our tests on 11 semiconductors with no atom heavier than tellurium, r²SCAN's split-off energies were typically 5% under the measured ones (in Carrier and Wei, arXiv:cond-mat/0403409), while its gaps are usually too narrow, and its spin splittings have had only one test against measurement (Sakano et al., arXiv:1205.3005)."}, "notes": ["The bands, and so the gap, were made self-consistent with spin–orbit coupling, with no atom moved.", "The crystal has an inversion, which with time reversal keeps every level twofold, so no band's spins are split.", "Coordinates of k are in the reciprocal axes of the conventional cell.", "The remaining notes are on the crystal's structure and ground state.", "The gap of a halide in r²SCAN+rVV10 is typically 25 to 35% too narrow, by our tests."], "caution": "The crystal's structure or ground state is in some doubt; see the notes after the results.", "values": {"r²SCAN_gap_without_the_coupling_eV": 2.96, "r²SCAN_gap_with_the_coupling_eV": 2.94, "valence_top_at": "zone-boundary point k = (0, 0, 0.5)", "conduction_bottom_at": "zone-boundary point k = (1, 0, −0.5)", "valence_spin_splitting_meV": 0, "valence_spin_splitting_coefficient_α_eV_Å": 0, "conduction_spin_splitting_meV": 0, "conduction_spin_splitting_coefficient_α_eV_Å": 0}, "structure": {"cell": {"a": 19.254, "b": 4.361, "c": 8.649, "beta": 107.57}, "sites": [["K", "4i", 0.3401, 0, 0.6349], ["Na", "2a", 0, 0, 0], ["In", "2c", 0, 0, 0.5], ["In", "4i", 0.3246, 0, 0.1049], ["Cl", "4i", 0.143, 0, 0.1164], ["Cl", "4i", 0.1723, 0, 0.623], ["Cl", "4i", 0.4867, 0, 0.2203]], "relaxed_in": "r²SCAN+rVV10", "starting_structure": "a calculated one from the Alexandria database"}, "ground_state": {"method": "r²SCAN+rVV10", "program": "dft", "energy_above_hull_meV_per_atom": 79, "magnetic_order": "none"}, "notes_on_the_results": {"notes": ["Without the coupling, neither edge is a threefold level that lies clear of the other bands, so no split-off energy is given.", "The remaining notes are on the crystal's structure and ground state.", "The crystal's relaxation moved far from the starting structure."]}, "run_times": {"this_property": ["r²SCAN single point, 2 runs (12 atoms): 9 s (36 k-points) and 20 s (135 k-points) on 4 vCPUs (Intel Xeon).", "r²SCAN single point with band energies (12 atoms, 36 k-points, bands at 66 k-points): 10 s on 16 vCPUs (Intel Xeon).", "r²SCAN single point with band energies (12 atoms, 36 k-points, bands at 32 k-points): 21 s on 4 vCPUs (Intel Xeon).", "r²SCAN+SOC single point with band energies (12 atoms, 36 k-points, with a search for the band edges over many further k-points): 16 s on 16 vCPUs (Intel Xeon).", "Together these used 10 vCPU-minutes."]}}